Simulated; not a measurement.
{"material": "amorphous Si₈₄B₁₆ oxynitride with 21% N", "family": "silicate glasses and oxynitrides", "design": {"base": "Si", "second": "B", "second_percent": 16, "third": null, "third_percent": 0, "fourth": null, "fourth_percent": 0, "nitrogen": 21}, "nominal_atomic_percent": {"B": 5.84, "N": 13.33, "O": 50.14, "Si": 30.68}, "method": "The learned potential PET-MAD-S 1.6 cooled 6 melts of about 102 atoms (starting temperature 4200 to 4500 K) at 120 K/ps, with its pressure corrected to DFT's, to 45% of their starting temperature, and then to 300 K in a few ps. r²SCAN+rVV10 then relaxed each glass's atoms and volume at 0 K. Springs kept the hot anions from pairing. So fast a quench leaves more disorder than a real glass has, and the composition may really crystallise or unmix. VASP then calculated the cells in r²SCAN+rVV10 at one k-point, without spin. A cell counts as relaxed if no force is over 0.15 eV/Å. A learned potential proposes how the ions follow a strain or a field, and directions in which it slides are pinned. That can leave one cell's modulus a fifth too high. The moduli are Voigt's averages, an upper bound. Neighbours are counted within 1.32 times the cation's usual distance to its three nearest anions, and their means are over the cations. The mean bond length averages each kind of bond's median. The formation energy is from the elements' crystals and molecules, whose runs had their own cutoff and k-meshes, with no correction. The electrons' responses are plain r²SCAN's. The spectrum is of independent electrons on a finer mesh, with the empty bands raised by HSE06's shift. Tauc's line is fitted where α is 30,000 to 200,000 per cm, and no gap is given where it ends well below the cells' lowest transitions. The index is at 633 nm, from ε∞ in a finite field, with that spectrum's dispersion.", "check_against_measurements": {"summary": "Against measurements on dense films and bulk glasses of oxides and oxynitrides, this method's mean error, and its root-mean-square error in a change, were: density 1% low and 5% (45 cases); Young's modulus 18% low and 21% (29 cases); index 1% high and 3% (34 cases); dielectric constant κ 3% low and 37% (76 cases); Tauc gap 13% low and 23% (31 cases, and 1 with no value). Over amorphous materials of all sorts, they were 1% high and 2% for 50 bond lengths, and 1% high and 13% for 53 coordination numbers. No formation energy or thermal conductivity was compared.", "properties": {"density": {"bar": "met", "least_change_taken_as_resolved": "12%"}, "Young's modulus": {"bar": "missed, with an error in a change of 21% (23% among films), against a bar of 11% and 64% for predicting no change", "least_change_taken_as_resolved": "26%"}, "refractive index": {"bar": "missed, with an error in a change of 4.1% among films, against a bar of 3.5% and 19% for predicting no change", "least_change_taken_as_resolved": "7%"}, "dielectric constant κ": {"bar": "missed, with an error in a change of 37% (45% among films), against a bar of 15% and 90% for predicting no change", "least_change_taken_as_resolved": "45%"}, "Tauc gap": {"bar": "missed, with an error in a change of 23%, against a bar of 9% and 39% for predicting no change", "least_change_taken_as_resolved": "26%"}, "mean bond length": {"bar": "missed, with an error in a change of 2.7% among films, against a bar of 2% and 22% for predicting no change", "least_change_taken_as_resolved": "4%"}, "mean coordination number": {"bar": "missed, with an error in a change of 13% (15% among films), against a bar of 10% and 69% for predicting no change", "least_change_taken_as_resolved": "17%"}}}, "caution": "Some of these results are doubtful; see the notes after them.", "density_g_per_cm3": {"mean": 2.285, "standard_error": 0.048, "cells": 6}, "youngs_modulus_gpa": {"mean": 80.578, "standard_error": 4.267, "cells": 6}, "refractive_index": {"mean": 1.551, "standard_error": 0.017, "cells": 4}, "static_dielectric_constant": {"mean": 4.218, "standard_error": 0.152, "cells": 4}, "tauc_gap_ev": {"mean": 5.793, "standard_error": 0.538, "cells": 4}, "mean_coordination": {"mean": 3.781, "standard_error": 0.014, "cells": 6}, "mean_bond_length_angstrom": {"mean": 1.622, "standard_error": 0.001, "cells": 6}, "formation_energy_ev_per_atom": {"mean": -2.416, "standard_error": 0.006, "cells": 6}, "reuss_lower_bound_on_youngs_modulus_gpa": 74.485, "neighbours": {"B": {"N": {"number": 1.056, "median_distance_angstrom": 1.449}, "O": {"number": 1.722, "median_distance_angstrom": 1.372}}, "N": {"B": {"number": 0.463, "median_distance_angstrom": 1.449}, "Si": {"number": 2.366, "median_distance_angstrom": 1.731}}, "O": {"B": {"number": 0.202, "median_distance_angstrom": 1.372}, "Si": {"number": 1.801, "median_distance_angstrom": 1.623}}, "Si": {"N": {"number": 1.032, "median_distance_angstrom": 1.731}, "O": {"number": 2.941, "median_distance_angstrom": 1.623}}}, "spectrum": {"note": "Near and below the gap it includes the defect states that so fast a quench leaves.", "photon_energy_ev": [4.8, 5.3, 5.8, 6.3, 6.8, 7.3, 7.8, 8.3, 8.8], "epsilon_2": [0.001, 0.013, 0.045, 0.05, 0.165, 0.32, 0.461, 0.711, 0.991]}, "notes_on_the_results": {"known_limit": "Over the 6 cells of amorphous Si₈₄B₁₆ oxynitride with 21% N, 8 of the 36 B atoms have only two neighbours. The learned potential's fast quench often leaves such atoms, so boron's coordination here, and the properties that depend on it, needn't be a real glass's.", "remarks": ["HSE06's highest filled and lowest empty levels at Γ, which may be a defect's, lie 5.53, 4.69, 5.00, 5.76 eV apart in the cells. It puts the six levels on each side of the gap 0.98 eV further apart, on average, than r²SCAN does.", "Tauc's line is fitted to the cells' mean r²SCAN spectrum of independent electrons, raised by that much, where α is 30,000 to 200,000 cm⁻¹. α first reaches 10,000 cm⁻¹ at 6.15 eV and 100,000 cm⁻¹ at 7.80 eV.", "The cells' own indices are 1.529, 1.514, 1.570, 1.588, and those cells' mean density is 2.252 g/cm³."]}, "run_times": ["melt and quench on the learned potential PET-MAD-S 1.6 (with VASP's single points, to correct its pressure), 6 runs (96 to 104 atoms): 6,336 to 7,091 s each on 4 vCPUs (AMD EPYC).", "r²SCAN+rVV10 relaxation in VASP, 6 runs (96 to 104 atoms): 211 to 835 s each on 16 vCPUs (AMD EPYC, Intel Xeon).", "r²SCAN response to a field in VASP, 4 runs (104 atoms): 699 to 1,884 s each on 16 vCPUs (AMD EPYC, Intel Xeon).", "r²SCAN+rVV10 force constants in VASP, 4 runs (104 atoms): 405 to 801 s each on 16 vCPUs (AMD EPYC, Intel Xeon).", "r²SCAN+rVV10 elastic constants in VASP, 6 runs (96 to 104 atoms): 689 to 1,688 s each on 16 vCPUs (AMD EPYC, Intel Xeon).", "HSE06 levels in VASP, 4 runs (104 atoms): 131 to 311 s each on 16 vCPUs (AMD EPYC).", "r²SCAN optical spectrum in VASP, 4 runs (104 atoms): 382 to 1,091 s each on 16 vCPUs (AMD EPYC, Intel Xeon)."]}